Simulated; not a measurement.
{"defect": "a vacancy of N", "passivant": "O", "place": "1.2 Å into the amorphous Si₃N₄ from interface 1, the metal face, (0001), of Al₀.₂₅Ga₀.₇₅N under Si₃N₄", "stack": "Si₃N₄ on the polar faces of Al₀.₂₅Ga₀.₇₅N", "series": ["the passivants of one N vacancy (at N253, a vacancy of N) in a stack of Si₃N₄ on the polar faces of Al₀.₂₅Ga₀.₇₅N, by the passivant", "O at the N vacancy of amorphous Si₃N₄ in a stack of Si₃N₄ on the polar faces of Al₀.₂₅Ga₀.₇₅N, by its depth at interface 1, the metal face, (0001), of Al₀.₂₅Ga₀.₇₅N under Si₃N₄", "O, at the vacancy that N253 leaves in a stack of Si₃N₄ on the polar faces of Al₀.₂₅Ga₀.₇₅N, and in stacks of the same bonding, by the channel's share of Al"], "model": "The clean cell has 292 atoms and is 11.5 × 11.5 Å in the plane. It repeats 12 Å of Al₀.₂₅Ga₀.₇₅N and 11 Å of amorphous Si₃N₄, with no vacuum. In the plane the Al₀.₂₅Ga₀.₇₅N has r²SCAN's lattice constant of GaN (a = 3.184 Å). About a quarter of each plane's cations are Al, at random, but its band edges are an ordered alloy's. The film is one small network of about 3.0 g/cm³, which stands in for the glass. 10% of its atoms are H, which its band edges and permittivity leave out. Interface 1 has ten Ga–N and three Al–N bonds to the film. Interface 2 has seven N–Si bonds to the film, with three threefold N atoms left unbonded to it. Both faces' bonding was chosen by counting electrons, to fill every bond and to offset the crystal's polarisation. In r²SCAN the highest filled level, which lies mostly on N in the film, is 0.5 eV over the channel's valence edge. The cell has one twofold N atom, five fourfold N atoms and one fivefold Si atom. The cell has the bonds of a model of Si₃N₄ on the polar faces of GaN. That is one of 48 networks that were annealed by switching bonds under a model of springs, with 21 H atoms on chosen sorts of site. The learned potential PET-MAD relaxed the lowest, and r²SCAN chose among eight for a low energy, a clean gap, a small field in the channel and a usual density. The cell was aged until 47 anneals and pushes with PET-MAD proposed nothing that r²SCAN put 0.01 eV lower. r²SCAN then relaxed its atoms and its period. A real interface has many local structures, and this is only one.", "method": "Plane-wave PAW DFT in our DFT code, with waves that fade out about a cutoff of 510 eV and end at 561, the one k-point (¼, ¼, ¼) and 0.01 eV of Gaussian smearing. The meta-GGA r²SCAN and the screened hybrid HSE06 each relaxed all the atoms, at a fixed lattice. The learned potential PET-MAD, which knows no charge, relaxed 72 starts of the bare defect and 52 with the passivant, and proposed their forms. Rough neutral single points, and then the relaxed states' orbitals, suggested which charges could be stable with the Fermi level between about 0.0 and 5.1 eV on HSE06's scale below. No charge past ±4 was tried, nor past ±2 in a cell that differs from the clean one only by an O atom or an added H. r²SCAN relaxed the likeliest forms, and any that were built by rule, with the charge +3, +2, +1, 0, −1, −2, −3 or −4 when bare and +1 or 0 with the passivant. In each charge that the bare defect or the passivated one held, it also relaxed any new form among the lowest two that another learned potential found from those forms and 32 or more distortions. For the bare and the passivated defect that search had two rounds, whose starts and forms are counted together, repeats included. The second had more and other distortions, and handed up to twice as many forms to r²SCAN. HSE06 relaxed the lowest of them, and further starts. Each charge's lowest state was then solved again with a free spin and a search for lower electronic states. A charge counts only if it stays at the defect, and its periodic images are removed by this study's own solution of Komsa and Pasquarello's model for layered dielectrics. The single points are only of the charges that HSE06 holds. So small a cell can't show a shallow level. A layer's band edges are calculated apart, in the same functional on a k-mesh, and lined up by the potential at its inner atoms. They are the bulk material's, and lack a thin layer's confinement, though a monolayer's are those of the lone sheet. A crystal's have r²SCAN's shift from spin–orbit coupling, which nothing else has, and a glass's lie in the tails of its bands. No energy has vibrations or temperature.", "known_errors": "Against 10 measured activation energies of H₂'s reaction with dangling bonds and of the H's loss, with zero-point terms, HSE06 was 0.35 eV off on average (16% of their size). That missed our marks, but beat predicting no change between like cases. The others' mean misses were: HISS 0.36 eV (17%), r²SCAN 0.39 eV (18%). At the Si and Ge of a channel, its barriers counted from H₂ in the gas were on average 0.33 eV too low (21%), and its energies to free an H atom 0.48 eV too high (18%). Some of the measured barriers count from H₂ dissolved in the oxide, which could move that first error by 0.1 eV (6%) either way. Those are all in Si, SiGe, SiC or SiO₂, and no other material's, passivant's or step's energy was checked. r²SCAN's anharmonic X–H stretches were on average 2.6% from 12 measured ones, some of them on free surfaces. That failed our check, as it did no better between like cases than predicting no change. Against 10 measured levels of dangling bonds at Si and SiC under SiO₂, HSE06 was 0.58 eV off on average (28% of the gap). That failed our check, as it did no better between like cases than predicting no change. On Si its +1/0 levels were on average 0.31 eV too low (28%), and its 0/−1 levels 0.13 eV too high (12%). On SiC those of a C adatom over a second-layer C, which may not be the measured centre, were 2.01 eV too high (62%). On the hollow site, which was tried afterwards, its +1/0 level was 0.43 eV too low (13%), and its 0/−1 level 0.92 eV too high (28%). Against 46 measured levels of main-group defects in bulk crystals, placed in the middle of such stacks' channels, HSE06 gave a value for 43, and was 0.13 eV off on average (7% of the gap). That missed our marks, but beat predicting no change between like cases. Against 24 measured levels of transition metals placed likewise, HSE06 was 0.18 eV off on average (13% of the gap). That passed our check. Against 9 measured levels in insulators, which are less surely assigned, HSE06 gave a value for 7, and was 0.54 eV off on average (8% of the insulator's calculated gap), mostly too low. That missed our marks, but beat predicting no change between like cases. Against 36 measured valence offsets at insulators, HSE06 was 0.73 eV off on average (36% of their size), mostly too low. That missed our marks, but beat predicting no change between like cases. HSE06's isotropic hyperfine couplings were a median of 22% from 9 measured ones. That missed our marks, but beat predicting no change between like cases. This stack's HSE06 barrier for holes from Al₀.₂₅Ga₀.₇₅N into amorphous Si₃N₄, at its (0001) face, is 0.83 eV (19% of the latter layer's calculated gap) under one laboratory's measurement. This stack's HSE06 barrier for electrons from Al₀.₂₅Ga₀.₇₅N into amorphous Si₃N₄, at its (0001) face, is 0.70 eV (94%) over one laboratory's measurement. At the nitride's K centre (a dangling bond on Si with three N behind it), HSE06 had the neutral's spin on that Si, as measured, at 6 of 6 sites, and the measured negative U at 2 of 6 sites (with no value at 1). The mean of its two levels was 1.22 eV too low (27% of the gap). This is no independent check. A 4×4 k-mesh moved r²SCAN's formation energies of seven defects by up to 0.03 eV (about 1%) in a stack on Si that is 12 Å wide, and a Si vacancy's by 0.18 eV (about 5%) in one of 11 Å. The search for forms had one round unless the method says two, and it can miss a lower one, above all in a glass. After one round, a harder search put some charge over 0.1 eV lower in r²SCAN in 18 of 70 random defects, by 0.55 eV on average (19% of those formation energies) and up to 1.3. After two, a third round did so in 8 of 50 others, by 0.47 eV on average (23% of those formation energies) and up to 1.0. A state with fewer than two unpaired electrons had our DFT code's light search for lower electronic states, and its standard one lowered none of 180 such states. In 139 defects, VASP's r²SCAN levels on the same structures differed by 0.02 eV on average (0.8% of the first layer's HSE06 gap). In 73 cases drawn at random, a wider search from another seed found a passivated form over 0.1 eV lower in r²SCAN for 21, by up to 3.44 eV (74% of its binding energy). In 69 cases, VASP's r²SCAN binding energy on the same structures differed by 0.03 eV on average (0.5%).", "notes": ["In HSE06 the valence band of amorphous Si₃N₄ reaches into the gap of Al₀.₂₅Ga₀.₇₅N, to 0.69 eV, so a level or a Fermi level under that lies in that band.", "Bare: A level within about 1 eV of an edge of amorphous Si₃N₄ may be that of a carrier which the glass traps by itself, beside the defect.", "With the passivant: Other charges were tried only in r²SCAN, which gave none that HSE06 took up. This cell can't show a shallow level."], "conventions": "Edges, levels and orbitals count from each functional's own valence edge of Al₀.₂₅Ga₀.₇₅N, where that layer comes nearest to the bare defect. A built-in field makes that edge vary with depth, which moves any energy that changes the charge. A binding energy is what it takes to remove the passivant, and a reaction energy is negative where passivation gives energy off. An energy at an edge or at mid-gap has the Fermi level there in Al₀.₂₅Ga₀.₇₅N, and each defect in its lowest held charge. Atoms keep their numbers in the clean stack, added ones follow those, and z runs across the layers. Each near atom is at its periodic image nearest the defect, so a bond may cross the cell's edge. An IAO charge is an atom's charge in our DFT code's intrinsic atomic orbitals.", "band_edges_eV": {"HSE06": {"Al₀.₂₅Ga₀.₇₅N": {"valence": 0.0, "conduction": 3.72}, "amorphous Si₃N₄": {"valence": 0.69, "conduction": 5.13}}, "HISS": {"Al₀.₂₅Ga₀.₇₅N": {"valence": 0.0, "conduction": 4.6}, "amorphous Si₃N₄": {"valence": 0.62, "conduction": 5.89}}, "TASK": {"Al₀.₂₅Ga₀.₇₅N": {"valence": 0.0, "conduction": 3.68}, "amorphous Si₃N₄": {"valence": 0.77, "conduction": 5.28}}, "r²SCAN": {"Al₀.₂₅Ga₀.₇₅N": {"valence": 0.0, "conduction": 2.9}, "amorphous Si₃N₄": {"valence": 0.75, "conduction": 4.3}}, "G₀W₀ from HSE06, in the bulk crystal, on HSE06's scale, with no like correction to the defect's levels": {"known_error": "G₀W₀'s edges aren't shown to be better than the hybrids'. It has no vertex terms or vibrations, its gap of Si is 1.41 eV, or 26% over the 1.12 measured at room temperature, and a start from r²SCAN made seven crystals' gaps 6 to 15% narrower.", "Al₀.₂₅Ga₀.₇₅N": {"valence": -0.83, "conduction": 3.66}}}, "binding_energy_eV": {"against a free O atom": {"with both in charge +1": {"HSE06": 8.7, "HISS": 9.06, "r²SCAN": 8.91}, "at the valence edge": {"HSE06": 6.63, "HISS": 6.17, "r²SCAN": 8.08}, "at mid-gap": {"HSE06": 8.7, "HISS": 9.06, "r²SCAN": 8.91}, "at the conduction edge": {"HSE06": 7.33, "HISS": 6.88, "r²SCAN": 8.01}}}, "reaction_energy_at_mid-gap_eV": {"exchanging atoms with O₂ molecules": {"HSE06": -5.98, "HISS": -6.53, "r²SCAN": -6.09}, "from H₂O, giving off H₂": {"HSE06": -3.37, "HISS": -3.77, "r²SCAN": -3.6}}, "effect on the gap of Al₀.₂₅Ga₀.₇₅N": {"bare, it has a deep level in the gap; with the passivant, it has the charge +1 across the gap, as a fixed charge or an ionised donor": ["HSE06", "HISS", "r²SCAN"]}, "lowest_held_charges_as_the_Fermi_level_rises_through_that_gap": {"bare": {"HSE06": ["+3", "+1", "0", "−1"], "HISS": ["+3", "+1", "0", "−1"], "TASK": ["+3", "+1", "0", "−1"], "r²SCAN": ["+3", "+1", "0", "−1"]}, "passivated": {"HSE06": ["+1"], "HISS": ["+1"], "r²SCAN": ["+1"]}}, "charge_transition_levels_eV": {"bare": {"+3/+2, which are never the lowest together in HSE06": {"HSE06": 1.35, "HISS": 1.8, "TASK": 0.81, "r²SCAN": 0.69}, "+3/+1": {"HSE06": 1.03, "HISS": 1.45, "TASK": 0.48, "r²SCAN": 0.42}, "+2/+1, which are never the lowest together in HSE06": {"HSE06": 0.72, "HISS": 1.09, "TASK": 0.15, "r²SCAN": 0.15}, "+1/0": {"HSE06": 2.93, "HISS": 3.39, "TASK": 2.59, "r²SCAN": 2.34}, "0/−1": {"HSE06": 3.15, "HISS": 3.63, "TASK": 2.73, "r²SCAN": 2.56}}, "passivated": "No deep level was found."}, "agreement_of_the_functionals": {"spread_of_the_binding_energy_at_mid-gap": "0.36 eV, or 4% of HSE06's binding energy", "all_give_the_reaction_with_the_elements_one_sign": true, "all_give_one_effect_on_the_gap": true}, "bare_at_mid-gap_in_HSE06": [{"charge": "+1", "net_spin_moment_mu_B": 0, "atoms": [{"atom": "Si211", "bonds_angstrom": {"N276": 1.704, "N275": 1.74, "N151": 1.791}, "bond_angles_degrees": [109.9, 110.2, 116.5], "iao_charge": 1.22, "iao_charge_in_the_clean_stack": 1.47}, {"atom": "Si198", "bonds_angstrom": {"N243": 1.705, "N238": 1.723, "N262": 1.749}, "bond_angles_degrees": [103.0, 107.1, 125.3], "iao_charge": 1.24, "iao_charge_in_the_clean_stack": 1.47}, {"atom": "Ga149", "bonds_angstrom": {"N135": 1.95, "N133": 1.957, "N123": 1.973}, "bond_angles_degrees": [107.6, 109.9, 110.8], "iao_charge": 0.58, "iao_charge_in_the_clean_stack": 0.84}], "distances_across_the_defect_angstrom": {"Si198–Ga149": 2.87, "Si211–Ga149": 2.88, "Si211–Si198": 3.05}, "largest_move_of_a_host_atom_angstrom": {"within 5 Å": 0.15, "beyond": 0.04}, "localised_orbitals": [{"eV": 3.55, "spin": "both", "filling": 0.0, "share_on_the_near_atoms": 0.84, "largest_shares": {"Si211": 0.25, "Si198": 0.23, "Ga149": 0.08, "N276": 0.07}}, {"eV": 4.41, "spin": "both", "filling": 0.0, "share_on_the_near_atoms": 0.35, "largest_shares": {"Ga149": 0.09, "Si198": 0.06, "Si211": 0.04, "N135": 0.04}}], "included_correction_for_periodic_images_eV": 0.12}], "passivated_in_HSE06": [{"charge": "+1", "net_spin_moment_mu_B": 0, "atoms": [{"atom": "O293", "bonds_angstrom": {"Si211": 1.743, "Si198": 1.755, "Ga149": 2.021}, "bond_angles_degrees": [111.2, 111.9, 119.8], "iao_charge": -0.81}], "new_bonds_angstrom": {"Ga149–O293": 2.02, "Si198–O293": 1.75, "Si211–O293": 1.74}, "largest_move_of_a_host_atom_angstrom": {"within 5 Å": 0.11, "beyond": 0.03}, "included_correction_for_periodic_images_eV": 0.12, "near_atoms_angstrom": {"O293": [0.0, 0.0, 0.0], "Si211": [1.33, -0.94, 0.63], "Si198": [-1.64, -0.34, 0.52], "Ga149": [0.13, 0.18, -2.01], "N151": [0.82, -2.51, -0.06], "N262": [-1.49, 0.17, 2.18], "N243": [-1.87, -1.95, -0.02], "N275": [1.1, -0.92, 2.35], "N276": [2.87, -0.53, 0.04], "N238": [-2.99, 0.55, -0.06], "N133": [-1.63, -0.34, -2.56], "N135": [0.58, 2.02, -2.25], "N123": [1.48, -1.08, -2.54], "Si225": [-0.17, -0.12, 3.26], "Si208": [-0.82, -3.17, 0.43], "H156": [-0.66, 3.28, 0.87], "H152": [1.48, -3.19, 0.37]}}], "charges_tried_and_not_held_with_the_passivant": {"r²SCAN": {"0": "an electron lay in the stack's own empty states, wholly or in part"}}, "run_times": ["r²SCAN relaxation in our DFT code, 36 runs (291 to 292 atoms): 58 to 927 s each on 16 vCPUs (AMD EPYC, Intel Xeon).", "search of the defect's forms with the learned potential PET-MAD, 4 runs (291 to 292 atoms): 294 to 474 s each on 16 vCPUs (AMD EPYC, Intel Xeon).", "r²SCAN single point with a search for lower states in our DFT code, 7 runs (291 to 292 atoms): 137 to 344 s each on 16 vCPUs (AMD EPYC).", "r²SCAN rough single points on the proposed forms in our DFT code, 8 runs (291 to 292 atoms): 73 to 171 s each on 16 vCPUs (AMD EPYC, Intel Xeon).", "relaxations with a learned potential, and not DFT, 12 runs (291 to 292 atoms): 6 to 16 s each on one shared H100.", "HSE06 relaxation in our DFT code, 4 runs (291 to 292 atoms): 342 to 545 s each on 16 vCPUs (AMD EPYC).", "HSE06 single point with a search for lower states in our DFT code, 5 runs (291 to 292 atoms): 37 to 100 s each on one H200.", "HSE06 relaxation in our DFT code, 4 runs (291 atoms): 17 to 34 s each on one H200.", "HSE06 single point with a search for lower states in our DFT code, 2 runs (291 to 292 atoms): 35 to 43 s each on one H100.", "HISS single point with a search for lower states in our DFT code, 4 runs (291 to 292 atoms): 52 to 60 s each on one H100.", "HISS single point with a search for lower states in our DFT code, 3 runs (291 to 292 atoms): 49 to 59 s each on one H200.", "TASK single point with a search for lower states in our DFT code, 6 runs (291 to 292 atoms): 134 to 431 s each on 16 vCPUs (AMD EPYC).", "r²SCAN relaxation in our DFT code, 5 runs (292 atoms): 13 to 20 s each on one H100.", "r²SCAN single point with a search for lower states in our DFT code (292 atoms): 24 s on one H100.", "HSE06 relaxation in our DFT code (292 atoms): 22 s on one H100."]}